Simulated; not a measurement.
{"formula": "Mg3CrN4", "space_group": "Pmn2_1", "property": "piezoelectric response", "method": {"name": "r²SCAN, from the Berry phases and stresses of strained cells, the Born charges and the vibrations at Γ, at 0 K", "program": "dft", "known_error": "In our tests of r²SCAN on three crystals like wurtzite, d₃₃ was 2 to 20% from the measured one, and a soft crystal's coefficients, or those whose electrons' and atoms' parts largely cancel, can be much further off."}, "notes": ["The coefficients are the independent ones of one domain, in Voigt's notation, with x along a and y in the plane of a and b. e is for a held strain, and d for a free crystal. Both change sign in the inverted crystal.", "The remaining notes are on the crystal's structure and ground state.", "The gap in r²SCAN is typically 20 to 30% too narrow, by our tests."], "values": {"largest_longitudinal_e_C_per_m2": 1.24, "largest_longitudinal_d_pC_per_N": 13.1, "largest_shear_d_pC_per_N": 15.6, "size_of_hydrostatic_d_pC_per_N": 1.9, "largest_longitudinal_g_mV_m_per_N": 102, "largest_thickness_coupling_k2_percent": 7.6, "largest_shear_thickness_coupling_k2_percent": 10.8, "largest_clamped_film_e31f_C_per_m2": 1.33, "largest_harvesting_figure_GPa": 15.6, "e_C_per_m2": {"e15": 0.22, "e24": 0.37, "e31": 0.65, "e32": 0.5, "e33": -1.24}, "d_pC_per_N": {"d15": 3.1, "d24": 5.4, "d31": 6.4, "d32": 4.7, "d33": -13.1}, "elastic_constants_GPa": {"C11": 223, "C12": 106, "C13": 98.4, "C22": 226, "C23": 95.7, "C33": 178, "C44": 67.0, "C55": 71.6, "C66": 54.6}}, "structure": {"cell": {"a": 6.556, "b": 5.678, "c": 5.147}, "sites": [["Mg", "2a", 0, 0.1525, 0], ["Mg", "4b", 0.247, 0.3282, 0.4983], ["Cr", "2a", 0, 0.8259, 0.4885], ["N", "2a", 0, 0.1176, 0.5916], ["N", "2a", 0, 0.8214, 0.1561], ["N", "4b", 0.2215, 0.6821, 0.5934]], "relaxed_in": "r²SCAN", "starting_structure": "a calculated one from the Alexandria database"}, "ground_state": {"method": "r²SCAN", "program": "dft", "energy_above_hull_meV_per_atom": 0, "magnetic_order": "none"}, "notes_on_the_results": {"notes": ["The longitudinal e is largest in size along c, at −1.24 C/m². Of that, +0.88 comes from the electrons with the atoms held, and −2.12 from the atoms' shifts.", "A plate's most nearly longitudinal thickness vibration has a coupling k² of up to 7.6%, with the plate's normal along c. Along it, the static permittivity with the cell held is 11.9, and the stiffness against stretching is 178 GPa. A shear thickness vibration's k² is up to 10.8%, with the normal along (x, y, z) = (0.55, 0.00, 0.84). Its motion is along (x, y, z) = (0.78, 0.00, −0.63), with an e of 0.81 C/m² in size and a stiffness at zero field of 52.2 GPa. The static permittivity along that normal is 11.7.", "In a film that its substrate holds in the plane, the transverse coefficient e₃₁,f, which is the charge on its faces for a stretch in the plane, is up to 1.33 C/m² in size, with the film's normal along c. With that normal, e₃₁,f is +1.33 C/m² for a stretch along (x, y, z) = (1.00, 0.00, 0.00), against +1.16 for one across that. Of the +1.33, −0.93 comes from the electrons with the atoms held, and +2.26 from the atoms' shifts. The harvesting figure e₃₁,f²/ε is up to 15.6 GPa, with the normal along c, where the film's relative permittivity is 12.8.", "In size, the largest longitudinal d is 13.1 pC/N, along c. The largest voltage coefficient g of a plate with electrodes on its faces, which is d over the free crystal's permittivity, both along its normal, is 102 mV m/N, along c. The largest shear coefficient of any cut is 15.6 pC/N in size, with the field along (x, y, z) = (0.56, 0.00, 0.83), and the shear in a plane that contains the field. The hydrostatic coefficient, which is the polarisation that an equal pressure on all sides gives, is 1.9 pC/N in size. For a field along the polar axis, in whichever sense gives the larger result, the least of the three principal strain coefficients is −6.4 pC/N."]}, "run_times": {"this_property": ["r²SCAN DFPT Γ-point phonons, permittivity and Born charges with their ground state (16 atoms, 72 k-points, further k-points of its own for the field's response): 35 s on 16 vCPUs (AMD EPYC).", "r²SCAN single point with Berry-phase polarisation, 7 runs (16 atoms, 100 k-points): 17 to 22 s each on 4 vCPUs (AMD EPYC), summing to 2.2 min.", "Together these used 18 vCPU-minutes."]}}